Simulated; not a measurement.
{"formula": "NiRhCu", "space_group": "P3m1", "property": "magnetocrystalline anisotropy and orbital moments", "method": {"name": "r²SCAN with spin–orbit coupling, in the projected form, by second variation, summed by tetrahedra", "program": "dft", "known_error": "On 20 ferromagnetic metals in our tests, given their measured structures and orders, it had the measured easy direction for 16 and the anisotropy constant within a factor of two for 10, but another order can reverse its sign. r²SCAN has no unique form for spins that can tilt. On 60 random magnets with small cells, in the DFT code but with smearing, older PAW data and coarser k-meshes, the spin–orbit part in its multicollinear form, which we trust less, differed from the projected form's by a median of 21%, and had the other sign for 6. In the projected form, second variation came within 10% of self-consistent runs for 56 of the 58 of those that had both."}, "notes": ["These values belong to the calculated collinear order, which may well not be the real one, and another order would have others.", "The anisotropy field is 2K/M, the magnetic hardness is √(K/μ₀M²), and the bound on the energy product is for a coercivity as large as that field.", "The anisotropy is for 0 K, and includes the dipolar energy. We haven't tested the orbital moments against measurements.", "The remaining notes are on the crystal's structure and ground state.", "r²SCAN can give a metal moments that are too large, or that the real one lacks, and can choose the wrong order."], "caution": "The crystal's structure or ground state is in some doubt; see the notes after the results.", "structure": {"cell": {"a": 2.606, "c": 6.214}, "sites": [["Ni", "1a", 0, 0, 0], ["Rh", "1b", "1/3", "2/3", 0.3301], ["Cu", "1c", "2/3", "1/3", 0.6795]], "relaxed_in": "r²SCAN", "starting_structure": "a calculated one from the Alexandria database"}, "values": {"anisotropy_constant_MJ_per_m3": 0.66, "anisotropy_energy_meV_per_magnetic_atom": 0.075, "easy_axis": "c", "direction_is_clear_of_the_k_point_error": true, "anisotropy_field_T": 4.0, "magnetic_hardness_parameter": 2.2, "bound_on_the_energy_product_kJ_per_m3": 34, "spin_magnetisation_T": 0.41, "orbital_moments_μB": {"spins along c": {"Ni": 0.062, "Rh": 0.017, "Cu": 0.002}, "spins along a": {"Ni": 0.055, "Rh": 0.04, "Cu": 0.002}}}, "ground_state": {"method": "r²SCAN", "program": "dft", "energy_above_hull_meV_per_atom": 56, "magnetic_order": "ferromagnetic", "kind_of_order_is_decided_in_this_method": false}, "notes_on_the_results": {"notes": ["Spin–orbit coupling is added to the collinear state by second variation. In r²SCAN the spin moments within atomic spheres are Ni 0.87, Rh 0.48, Cu 0.04 μB. The magnetic atoms are taken to be those of Ni and Rh.", "The easy axis is c. Spins at right angles to it, along a, cost 0.075 meV per magnetic atom more, so K = 0.66 MJ/m³, to within about 0.20 from the k-points and how they are summed.", "In meV per magnetic atom, the energy along a less that along c is made of +0.085 from spin–orbit coupling in second variation with smearing, −0.006 from removing the smearing and −0.003 from the dipolar fields between the atoms (without a sample's shape). Half the change in each element's spin–orbit energy is Ni +0.004, Rh +0.073, Cu +0.009. That splits what two elements cause together equally between them, and would add up to the first part if second order were exact.", "Orbital moments are means over a site's atoms, projected on orthogonalised (Löwdin) atomic orbitals, in second variation, and positive where parallel to the atom's spin.", "The dipolar part is summed over the spin density of the run without spin–orbit coupling. It leaves out each atom's field on itself, taking an atom to be all the points that lie nearest to it.", "In its projected form, r²SCAN sees the spin density only along the direction that is being tested, so a tilt of the spins away from that direction has no exchange field.", "The finest k-mesh has 30,375 points. The directions' energies are summed on it by tetrahedra, which have no smearing but converge more slowly with the k-mesh. The density, the spin and orbital moments and the elements' shares have a Gaussian smearing of 0.1 eV. The PAW data and the cutoff, of 528 eV, are the defaults of the DFT code.", "The remaining notes are on the crystal's structure and ground state.", "The magnetic order is undecided, since the lowest states are too close to rank with confidence."]}, "run_times": {"this_property": ["r²SCAN single point (3 atoms, 1,125 k-points, spin-polarised): 22 s on 4 vCPUs (Intel Xeon).", "NumPy and SciPy, dipolar sum over the spin density: 2 s on 4 vCPUs (Intel Xeon).", "r²SCAN single point with force-theorem magnetic anisotropy, continued from the converged state, 2 runs (3 atoms, 1,125 k-points, spin-polarised): 2.0 min (9,000-point k-mesh for the non-self-consistent bands) and 4.5 min (30,375-point k-mesh for the non-self-consistent bands) on 4 vCPUs (Intel Xeon).", "Together these used 28 vCPU-minutes."]}}